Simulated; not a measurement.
{"formula": "K3ScBr6", "space_group": "P2_1/c", "property": "band gap", "method": {"name": "HSE06, without phonons or spin–orbit coupling, but for the values that name the coupling", "program": "dft"}, "notes": ["The change that spin–orbit coupling makes to the gap is from HSE06 made self-consistent with it.", "Coordinates of k are in the reciprocal axes of the conventional cell."], "values": {"band_gap_eV": 4.82, "gap_type": "indirect, but nearly direct", "valence_top_at": "zone-boundary point k = (0.5, 0, 0)", "conduction_bottom_at": "Γ", "least_direct_gap_eV": 4.85, "least_direct_gap_at": "Γ", "band_gap_with_spin_orbit_eV": 4.69, "gap_type_with_spin_orbit": "direct", "valence_top_with_spin_orbit_at": "Γ", "least_direct_gap_with_spin_orbit_eV": 4.69}, "structure": {"cell": {"a": 7.411, "b": 8.155, "c": 13.096, "beta": 123.66}, "sites": [["K", "2a", 0, 0, 0], ["K", "4e", 0.2146, 0.0919, 0.752], ["Sc", "2d", 0.5, 0, 0.5], ["Br", "4e", 0.148, 0.1647, 0.4444], ["Br", "4e", 0.2812, 0.718, 0.4348], ["Br", "4e", 0.399, 0.0407, 0.2735]], "relaxed_in": "r²SCAN+rVV10", "starting_structure": "a calculated one from the Open Quantum Materials Database"}, "ground_state": {"method": "r²SCAN+rVV10", "program": "dft", "energy_above_hull_meV_per_atom": 12, "band_gap_eV": 3.79, "magnetic_order": "none"}, "notes_on_the_results": {"notes": ["The remaining notes are on the crystal's structure and ground state.", "The crystal lies 12 meV per atom above another structure of this formula, one built by analogy with a form of K₃ScCl₆, in space group P2_1/c too but with its atoms arranged differently."], "on_the_method": {"known_error": "In our tests on ten ionic halides to which it gave 4 to 6 eV, HSE06 was 1.1 to 2.6 eV narrower than the measured band gap."}}, "run_times": {"this_property": ["HSE06 single point with band energies (20 atoms, 8 k-points, bands at 6 k-points): 38 s on 16 vCPUs (AMD EPYC).", "r²SCAN+SOC single point with band energies (20 atoms, 12 k-points, with a search for the band edges over many further k-points): 21 s on 16 vCPUs (Intel Xeon).", "HSE06+SOC single point with band energies (20 atoms, 8 k-points, bands at 1 k-point): 48 s on 32 vCPUs (AMD EPYC).", "r²SCAN single point (20 atoms, 18 k-points): 11 s on 4 vCPUs (Intel Xeon).", "r²SCAN single point (20 atoms, 60 k-points): 9 s on 16 vCPUs (AMD EPYC).", "r²SCAN single point with band energies, 3 runs (20 atoms, 18 k-points): from 6 s (bands at 15 k-points) to 23 s (bands at 69 k-points) on 16 vCPUs, summing to 36 s.", "Together these used 54 vCPU-minutes."]}}